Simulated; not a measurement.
{"formula": "K2SrBr2Cl2", "space_group": "C2/m", "property": "effective masses", "method": {"name": "r²SCAN+rVV10 without spin–orbit coupling or phonons, as the bare bands' conductivity masses, averaged over each edge's carriers at 300 K", "program": "The DFT code and BoltzTraP2 26.3.1", "known_error": "In our tests against HSE06 with spin–orbit coupling, r²SCAN's mean masses were 8% off for the electrons of 12 semiconductors and 13% off for the holes of nine, which were mostly too light."}, "notes": ["A carrier's mass is the harmonic mean over directions.", "The distance to the next band is the least at one k-point, among the states within 0.1 eV of the edge.", "Coordinates of k are in the reciprocal axes of the conventional cell.", "The remaining notes are on the crystal's structure and ground state.", "The gap of a halide in r²SCAN+rVV10 is typically 25 to 35% too narrow, by our tests."], "caution": "Some of these results are doubtful; see the notes after them.", "values": {"electron_mass_mₑ": 0.4, "electron_masses_by_direction_mₑ": {"at 9° from [101]": 0.38, "along b": 0.39, "at 13° from [10−1]": 0.43}, "electron_density_of_states_mass_mₑ": 0.4, "effective_density_of_conduction_states_at_300_K_per_cm3": 6.2e+18, "conduction_bottom_at": "Γ", "distance_to_the_next_conduction_band_eV": 0.63, "hole_mass_mₑ": 2.7, "hole_masses_by_direction_mₑ": {"along b": 1.6, "at 18° from c": 2.5, "at 18° from the normal to the bc plane": 11}, "hole_density_of_states_mass_mₑ": 4.8, "effective_density_of_valence_states_at_300_K_per_cm3": 2.6e+20, "valence_top_at": "zone-boundary point k = (1, 0, −0.5)", "distance_to_the_next_valence_band_eV": 0.0}, "structure": {"cell": {"a": 12.841, "b": 4.281, "c": 9.011, "beta": 117.59}, "sites": [["K", "4i", 0.3463, 0, 0.3167], ["Sr", "2a", 0, 0, 0], ["Br", "4i", 0.0756, 0, 0.367], ["Cl", "4i", 0.334, 0, 0.9364]], "relaxed_in": "r²SCAN+rVV10", "starting_structure": "a calculated one from the Alexandria database"}, "ground_state": {"method": "r²SCAN+rVV10", "program": "dft", "energy_above_hull_meV_per_atom": 50, "magnetic_order": "none"}, "notes_on_the_results": {"notes": ["With spin–orbit coupling the valence top is at Γ, so the holes' masses may differ from these."]}, "run_times": {"this_property": ["r²SCAN+rVV10 single point with band energies, 2 runs (7 atoms, 48 k-points): 7 s (bands at 69 k-points) and 19 s (bands at 68 k-points) on 4 vCPUs (Intel Xeon).", "r²SCAN+rVV10 single point with band energies, 4 runs (7 atoms, 48 k-points): from 3 s (bands at 277 k-points) to 15 s (bands at 320 k-points) on 16 vCPUs, summing to 35 s.", "BoltzTraP2, band interpolation and Boltzmann transport (7 atoms, 5 bands, 647 irreducible k-points): 29 s on 4 vCPUs (AMD EPYC).", "Together these used 13 vCPU-minutes."]}}